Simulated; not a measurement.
{"material": "amorphous Hf₃₇Al₃₃Sc₃₀ oxide", "nominal_atomic_percent": {"Al": 12.29, "Hf": 13.78, "O": 62.76, "Sc": 11.17}, "how_its_cells_were_made": "The learned potential PET-MAD-S 1.6 cooled 6 melts of about 102 atoms (starting temperature 3900 to 4500 K) at 86 to 99 K/ps, with its pressure corrected to DFT's, to 45% of their starting temperature, and then to 300 K in a few ps. VASP, in r²SCAN+rVV10 without spin, then relaxed each glass's atoms and volume at 0 K. Springs kept the hot anions from pairing. So fast a quench leaves more disorder than a real glass has, and the composition may really crystallise or unmix.", "cells": 6, "density": {"method": "The volume that VASP's r²SCAN+rVV10 gave after the learned potential's quench.", "known_error": "It was 4% from the measured density (root mean square) in 45 oxide glasses and dense films.", "g_per_cm3": 6.02}, "thermal_conductivity": {"method": "Calculated by the harmonic theory of Allen and Feldman, in r²SCAN+rVV10 without spin, by our plane-wave PAW DFT code. That relaxed each cell's atoms again at its volume, to 0.003 eV/Å, and found its force constants by perturbation theory, at 500 eV and Γ. They were interpolated to 4×4×4 wavevectors, with the long-ranged forces of the Born charges. A mode's diffusivity sums its couplings to the others by the heat flux, and we gave that sum's delta function a Gaussian's standard deviation of 1.2 to 1.3 meV, which is four spacings of the lower half of the modes. The modes have Bose–Einstein statistics, and the structure is frozen at every temperature. Anharmonicity, the long free paths of sound waves, any electrons' heat and a film's interfaces are left out.", "known_error": "It usually reads low, and it failed its check on films. For about 55 bulk oxide glasses at room temperature, it gave a median 0.8 of the measured value, and 0.65 to 1.1 for eight in ten. About a quarter of those were measured as diffusivities, which we multiplied by our own heat capacities. For 19 oxide and nitride films the median was 0.8 too, but that range was 0.5 to 1.6, and it predicted the changes between one laboratory's films no better than assuming none. In–Zn and In–Ga–Zn oxides read 0.45 to 0.75, and no oxide of Hf or Zr could be checked. Other temperatures are nearly unchecked, and the cold values can be much lower still, as Si₃N₄'s was at 100 K.", "numerical_tests": "In tests on three to fourteen oxide cells each, other k-points, a higher cutoff or HSE06 moved the value at 300 K by under 2%. Twice the atoms moved Al₂O₃'s by 2%, and SiO₂'s by −1 ± 8%. VASP's force constants, with our own sum, agreed within 3% in two cells.", "cautions": ["Some of these results are doubtful; see the notes after them."], "at_300_k_w_per_m_k": 0.949, "its_standard_error_over_the_cells": 0.02, "by_cell_at_300_k_w_per_m_k": {"1": 0.881, "2": 0.918, "3": 0.979, "4": 0.969, "5": 0.954, "6": 0.993}, "thermal_diffusivity_at_300_k_mm2_per_s": 0.376, "by_temperature_w_per_m_k": {"100 K": 0.407, "150 K": 0.604, "200 K": 0.756, "250 K": 0.868, "300 K": 0.949, "400 K": 1.05, "500 K": 1.11, "600 K": 1.14}, "notes_on_the_results": {"cautions": ["In cell 6, some interpolated modes away from Γ are imaginary, and are left out."]}}, "minimum_thermal_conductivity": {"method": "Cahill and Pohl's formula, for comparison, with the speeds of sound from Voigt's averages of VASP's r²SCAN+rVV10 elastic constants. For those a learned potential proposed how the ions follow a strain.", "known_error": "For about 75 oxides and nitrides, the value at 300 K was a median 1.0 times the measured one, and 0.7 to 1.6 for eight in ten. Such cells' Young's moduli average about a fifth under the measured ones, so the speeds are probably a tenth low.", "longitudinal_and_transverse_speeds_km_per_s": [5.56, 2.96], "at_300_k_w_per_m_k": 1.1, "at_high_temperature_w_per_m_k": 1.2}, "thermodynamics": {"method": "Our harmonic sums over the same r²SCAN+rVV10 modes of our DFT code, at constant volume.", "known_error": "They weren't checked against measurements. They leave out anharmonicity, expansion, the glass transition and the configurational entropy.", "heat_capacity_j_per_g_k": {"100 K": 0.152, "150 K": 0.243, "200 K": 0.318, "250 K": 0.376, "300 K": 0.419, "400 K": 0.476, "500 K": 0.508, "600 K": 0.528}, "vibrational_entropy_at_300_k_j_per_k_and_mole_of_atoms": 17.4, "zero_point_energy_mev_per_atom": 75.1}, "vibrations": {"method": "Our sums over the same harmonic r²SCAN+rVV10 modes and Allen–Feldman diffusivities of our DFT code, with the cells pooled. A participation ratio is 1 where all atoms share a mode's energy equally.", "known_error": "They weren't checked against measurements. In four cells of various glasses, VASP's wavenumbers agreed within about 5 cm⁻¹ (root mean square). So small a cell describes the lowest band poorly, and overstates a localised mode's participation ratio.", "columns": ["per cent of the modes", "their mean diffusivity in mm²/s", "per cent of the conductivity at 300 K", "their mean participation ratio at Γ", "per cent of the infrared intensity at Γ, by the Born charges of every cell"], "by_wavenumber_per_cm": {"0 to 50": [1.1, 1.186, 4.6, 0.15, 0.1], "50 to 100": [5.5, 0.521, 10.5, 0.18, 0.6], "100 to 150": [7.4, 0.392, 10.4, 0.24, 1.3], "150 to 200": [7.5, 0.403, 10.5, 0.36, 2.7], "200 to 250": [7.9, 0.39, 10.3, 0.42, 5.2], "250 to 300": [7.8, 0.39, 9.7, 0.43, 7.3], "300 to 350": [7.8, 0.367, 8.7, 0.43, 9.9], "350 to 400": [7.5, 0.356, 7.5, 0.43, 10.7], "400 to 450": [7.5, 0.337, 6.7, 0.4, 11.6], "450 to 500": [7.0, 0.324, 5.5, 0.39, 10.9], "500 to 550": [6.4, 0.304, 4.4, 0.36, 9.4], "550 to 600": [5.6, 0.291, 3.3, 0.32, 7.7], "600 to 650": [4.7, 0.272, 2.3, 0.31, 5.4], "650 to 700": [4.1, 0.277, 1.8, 0.28, 5.3], "700 to 750": [3.8, 0.261, 1.4, 0.25, 3.8], "750 to 800": [3.8, 0.246, 1.2, 0.21, 3.5], "800 to 850": [2.7, 0.213, 0.7, 0.16, 2.5], "850 to 900": [1.6, 0.187, 0.3, 0.09, 1.7], "900 to 950": [0.4, 0.076, 0.0, 0.04, 0.4]}}, "dielectric_response": {"method": "Perturbation theory in r²SCAN+rVV10 by our DFT code, on a shifted 2×2×2 mesh, with the ions' part from the harmonic modes at Γ. One soft mode can dominate that part in a cell, so these are medians over every cell.", "known_error": "These weren't themselves checked against measurements. In 356 oxide cells both constants were a median 2% above those of a method in VASP, whose static constant erred by about 25% against measured oxides. That one was 1.6 to 1.8 times too high for five of nine films with much La or Zr, and only 0.4 to 0.6 of the four highest measured constants, those of Nb₂O₅, SrTa₂O₆, LaLuO₃ and a bismuth borate.", "electronic_dielectric_constant": 3.91, "static_dielectric_constant": 16.1, "mean_born_charges_e": {"Al": 2.92, "Hf": 4.8, "O": -2.29, "Sc": 3.7}}, "run_times": ["r²SCAN+rVV10 relaxation, perturbation theory with a field and Allen–Feldman sums in our DFT code, 6 runs (102 atoms): 530 to 692 s each on 16 vCPUs (AMD EPYC, Intel Xeon)."]}